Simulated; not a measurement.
{"formula": "NdPt2", "space_group": "Fd-3m", "property": "relaxed structure and ground state", "method": {"name": "r²SCAN+D4", "program": "our DFT code", "in_general": "The crystal is relaxed with density functional theory in our DFT code, a plane-wave PAW code, using r²SCAN+D4, with spin. That is r²SCAN, a meta-GGA functional, with the D4 correction for dispersion forces. DFT starts from a learned potential's guess (PET-MAD or PET-OMat) where that lies near the starting structure, and from the starting structure too where the guess goes far. A few collinear magnetic orders are tried wherever a moment survives, and the relaxation keeps the starting symmetry unless such an order lowers it. All this is at 0 K, for perfectly ordered crystals, without zero-point energy, spin–orbit coupling or a Hubbard U. D4 adds an attraction between pairs of atoms, whose strength goes by their elements, their numbers of neighbours and their estimated charges, and a term for triples. For many elements the pairs' strength can change abruptly with the number of neighbours, which put steps of up to 40 meV per atom in the energies of their measured crystals as we scaled the cells. Such steps turned up with Be, Na, Mg, K, Ca, Cr, Mn, Fe, Co, Ni, Rb, Sr, Tc, Ru, Pd, In, Sn, Cs, Ba, Eu, Re, Os, Tl and Pb, though seldom with some of them. Smaller ones, of up to about 7 meV per atom, also turned up with some of the other elements, most often Mo and W.", "caveats": ["Holding 4f in the core leaves false steps in formation energy. Beyond La's own error against measurement, our sesquioxides in plain r²SCAN are bound too weakly by 0.4 eV for each Pr, 0.25 for Nd and 0.1 for Sm, and too strongly by up to 0.1 for Tb to Er and 0.2 for Tm.", "The steps are smaller in alloys. The energy above competing phases mostly cancels these steps. A frozen 4f shell overstates the lanthanides' contraction. In our r²SCAN tests against measured cells, insulators' volumes were typically 2% too large with Pr or Nd and 1 to 2% too small with Dy to Tm, against 0.5% too large with Y, La or Lu.", "Our PAW files hold the 4f electrons of Nd in the core, as those of a trivalent ion, so its 4f moments and levels are left out unless a method treats that shell by name."]}, "notes": ["Nd is calculated as trivalent, with its 4f electrons held in the core, so their moment and levels are left out. Its PAW file is pslibrary's, regenerated by Quantum ESPRESSO 7.5's atomic code with an added f projector that was set by agreement with VASP.", "Holding 4f in the core leaves false steps in formation energy. Beyond La's own error against measurement, our sesquioxides in plain r²SCAN are bound too weakly by 0.4 eV for each Pr, 0.25 for Nd and 0.1 for Sm, and too strongly by up to 0.1 for Tb to Er and 0.2 for Tm. Gd's and Lu's, with 4f in the valence, are 0.15 and 0.2 too weak on that scale. The steps are smaller in alloys. The energy above competing phases mostly cancels these steps. A frozen 4f shell overstates the lanthanides' contraction. In our r²SCAN tests against measured cells, insulators' volumes were typically 2% too large with Pr or Nd and 1 to 2% too small with Dy to Tm, against 0.5% too large with Y, La or Lu."], "structure": {"origin_choice": 2, "cell": {"a": 7.735}, "sites": [["Nd", "8a", 0.125, 0.125, 0.125], ["Pt", "16d", 0.5, 0.5, 0.5]], "relaxed_in": "r²SCAN+D4", "starting_structure": "a measured one from the Crystallography Open Database", "before_relaxation": {"space_group": "Fd-3m", "origin_choice": 2, "cell": {"a": 7.694}, "sites": [["Nd", "8a", 0.125, 0.125, 0.125], ["Pt", "16d", 0.5, 0.5, 0.5]]}}, "values": {"volume_Å3_per_atom": 19.28, "density_g_per_cm3": 15.34, "formation_energy_eV_per_atom": -1.133, "band_gap_eV": 0.0, "magnetic_order_without_4f_moments": "none"}, "measured": ["Measured at an unlisted temperature: a = 7.694 Å (Compton and Matthias, Acta Crystallographica 12, 651, 1959; COD 2310887). The relaxed volume is 1.6% larger."], "notes_on_the_results": {"notes": ["Relaxed NdPt₂: space group Fd-3m, 6 atoms in the primitive cell, 19.28 Å³ per atom, 15.34 g/cm³", "Neighbours: Nd has 12 Pt at 3.21 Å and 4 Nd at 3.35 Å. Pt has 6 Pt at 2.73 Å and 6 Nd at 3.21 Å [icosahedron].", "Formation energy: −1.133 eV per atom, from double hcp Nd (space group P6_3/mmc) and fcc Pt (space group Fm-3m).", "Magnetism: no moments. No lower state came from starting with parallel spins. Nd's 4f moment is left out, since its 4f electrons are held in the core.", "Band gap (r²SCAN+D4): none, so it is a metal. Its electrons could fill whole bands, but these overlap the next by at least 0.71 eV. The density of states at the Fermi level, averaged over about 0.1 eV, is 0.28 per eV per atom."]}, "run_times": {"this_calculation": ["The learned potential PET-OMat, first guess at the structure, which DFT may not use (6 atoms): 8 s on 4 vCPUs (Intel Xeon).", "Our DFT code, r²SCAN+D4 single point, 5 runs (6 atoms): from 4 s (7×7×7 k-mesh, light settings) to 10 s (7×7×7 k-mesh, spin-polarised, light settings) on 4 vCPUs (AMD EPYC), summing to 31 s.", "Our DFT code, r²SCAN+D4 relaxation (6 atoms, 7×7×7 k-mesh, 5 steps): 12 s on 4 vCPUs (AMD EPYC).", "Our DFT code, r²SCAN+D4 single point with band energies (6 atoms, 7×7×7 k-mesh, bands at 72 k-points): 7 s on 4 vCPUs (AMD EPYC).", "Together these used 3.9 vCPU-minutes."]}}